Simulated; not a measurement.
{"formula": "YbRe2", "space_group": "P6_3/mmc", "property": "plasma frequency and Fermi velocity", "method": {"name": "r²SCAN", "program": "The DFT code and BoltzTraP2 26.3.1", "known_error": "In our tests on 28 metals, its plasma frequencies missed the measured ones by 13% in the median and were mostly too high, most of all in the magnets Fe and FeSn, at 1.7 and 2.6 times the measured."}, "notes": ["BoltzTraP2 interpolated the bands from 95 irreducible k-points. The sums over the Fermi surface are at 300 K, without spin–orbit coupling. The plasma frequency is Drude's, unscreened. All electrons are taken to have one mean free path λ, which isn't calculated. Correlations that make electrons heavier are left out.", "These are the figures of the magnetic order that is given, and can change much with that order.", "The remaining notes are on the crystal's structure and ground state.", "r²SCAN binds trivalent Yb too weakly, by about 0.6 eV for each Yb atom beyond its usual error, and divalent YbCl₂ by 0.4, in our tests against measurement. It also puts Yb's filled 4f levels too high, which narrows the gap of a compound of divalent Yb or closes it."], "caution": "The crystal's structure or ground state is in some doubt; see the notes after the results.", "values": {"plasma_frequency_eV": 3.72, "rms_fermi_velocity_1e5_m_per_s": 2.95, "resistivity_times_mean_free_path_1e-16_ohm_m2": 12.2, "lowest_plasma_frequency_eV": 3.65, "highest_plasma_frequency_eV": 3.86, "resistivity_times_mean_free_path_along_best_axis_1e-16_ohm_m2": 9.73, "resistivity_times_mean_free_path_along_worst_axis_1e-16_ohm_m2": 13.9}, "structure": {"cell": {"a": 5.362, "c": 8.69}, "sites": [["Yb", "4f", "1/3", "2/3", 0.0623], ["Re", "2a", 0, 0, 0], ["Re", "6h", 0.8289, 0.6578, 0.25]], "relaxed_in": "r²SCAN", "starting_structure": "a calculated one from the Materials Project"}, "ground_state": {"method": "r²SCAN", "program": "dft", "energy_above_hull_meV_per_atom": 0, "magnetic_order": "antiferromagnetic", "kind_of_order_is_decided_in_this_method": false}, "notes_on_the_results": {"notes": ["The plasma frequency is 3.65 eV in the ab plane and 3.86 along c, with a root mean square of 3.72. On their own k-mesh, these sums have 1.10 states per eV and atom at the Fermi level.", "The resistivity times λ is 13.9 × 10⁻¹⁶ Ω m² in the ab plane and 9.73 along c, with a harmonic mean of 12.2.", "The remaining notes are on the crystal's structure and ground state.", "The magnetic order is undecided, since the lowest states are too close to rank with confidence. Only some starts reach its moments, and DFT often gives such a metal moments that the real one lacks, so this one's may not be real.", "Spin–orbit coupling takes the ground state's density of states at the Fermi level from 1.16 to 1.84 per eV per atom. So large a change may come from a sharp peak, and is then unreliable."]}, "run_times": {"this_property": ["r²SCAN single point with band energies, 3 runs (12 atoms, 486 k-points, spin-polarised): from 2.7 min (bands at 48 k-points) to 3.9 min (bands at 320 k-points) on 16 vCPUs (AMD EPYC), summing to 9.8 min.", "BoltzTraP2, band interpolation and Boltzmann transport, 2 runs (12 atoms, 48 bands): 10 s (48 irreducible k-points) and 11 s (95 irreducible k-points) on 4 vCPUs (AMD EPYC).", "Together these used 2.6 vCPU-hours."]}}